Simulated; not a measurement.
{"formula": "C14H11Cl2NO", "space_group": "P-1", "property": "electric field gradients and quadrupole couplings", "method": {"name": "r²SCAN+rVV10", "program": "dft", "known_error": "In our tests on 74 crystals, 83 quadrupole couplings of various elements lay typically 10% from the measured ones, and within 25% four times in five, though small ones can be far off."}, "notes": ["The gradients are for atoms at rest. Vzz is the tensor's principal value of largest size. A coupling is the size of eQVzz/h, for the isotope's tabulated quadrupole moment Q (Stone, IAEA, INDC(NDS)-0833, 2021). A site's number counts its element's sites in the structure's order.", "Our tests had no ²H, and no ¹⁴N in a molecule. Where water or a CH₃, NH₃ or NH₄ group turns, a measured coupling is an average, and can be far smaller."], "caution": "The crystal's structure or ground state is in some doubt; see the notes after the results.", "values": {"sites": {"C1": {"Vzz_1e21_V_per_m2": -2.69, "asymmetry": 0.72}, "C2": {"Vzz_1e21_V_per_m2": 3.27, "asymmetry": 0.02}, "C3": {"Vzz_1e21_V_per_m2": 2.52, "asymmetry": 0.28}, "C4": {"Vzz_1e21_V_per_m2": 2.61, "asymmetry": 0.21}, "C5": {"Vzz_1e21_V_per_m2": 2.26, "asymmetry": 0.1}, "C6": {"Vzz_1e21_V_per_m2": 1.94, "asymmetry": 0.3}, "C7": {"Vzz_1e21_V_per_m2": -3.8, "asymmetry": 0.45}, "C8": {"Vzz_1e21_V_per_m2": 2.08, "asymmetry": 0.46}, "C9": {"Vzz_1e21_V_per_m2": 1.59, "asymmetry": 0.22}, "C10": {"Vzz_1e21_V_per_m2": 4.94, "asymmetry": 0.18}, "C11": {"Vzz_1e21_V_per_m2": 3.5, "asymmetry": 0.75}, "C12": {"Vzz_1e21_V_per_m2": 2.45, "asymmetry": 0.28}, "C13": {"Vzz_1e21_V_per_m2": 2.5, "asymmetry": 0.18}, "C14": {"Vzz_1e21_V_per_m2": 3.4, "asymmetry": 0.02}, "H1": {"Vzz_1e21_V_per_m2": 2.93, "asymmetry": 0.07, "isotope": "2H", "quadrupole_coupling_size_MHz": 0.202, "highest_NQR_line_MHz": 0.155}, "H2": {"Vzz_1e21_V_per_m2": 2.55, "asymmetry": 0.07, "isotope": "2H", "quadrupole_coupling_size_MHz": 0.176, "highest_NQR_line_MHz": 0.135}, "H3": {"Vzz_1e21_V_per_m2": 2.55, "asymmetry": 0.07, "isotope": "2H", "quadrupole_coupling_size_MHz": 0.176, "highest_NQR_line_MHz": 0.135}, "H4": {"Vzz_1e21_V_per_m2": 2.86, "asymmetry": 0.07, "isotope": "2H", "quadrupole_coupling_size_MHz": 0.197, "highest_NQR_line_MHz": 0.151}, "H5": {"Vzz_1e21_V_per_m2": 2.89, "asymmetry": 0.07, "isotope": "2H", "quadrupole_coupling_size_MHz": 0.199, "highest_NQR_line_MHz": 0.153}, "H6": {"Vzz_1e21_V_per_m2": 2.84, "asymmetry": 0.09, "isotope": "2H", "quadrupole_coupling_size_MHz": 0.196, "highest_NQR_line_MHz": 0.151}, "H7": {"Vzz_1e21_V_per_m2": 3.54, "asymmetry": 0.2, "isotope": "2H", "quadrupole_coupling_size_MHz": 0.245, "highest_NQR_line_MHz": 0.196}, "H8": {"Vzz_1e21_V_per_m2": 2.93, "asymmetry": 0.1, "isotope": "2H", "quadrupole_coupling_size_MHz": 0.203, "highest_NQR_line_MHz": 0.157}, "H9": {"Vzz_1e21_V_per_m2": 2.89, "asymmetry": 0.04, "isotope": "2H", "quadrupole_coupling_size_MHz": 0.2, "highest_NQR_line_MHz": 0.152}, "H10": {"Vzz_1e21_V_per_m2": 2.91, "asymmetry": 0.06, "isotope": "2H", "quadrupole_coupling_size_MHz": 0.201, "highest_NQR_line_MHz": 0.154}, "H11": {"Vzz_1e21_V_per_m2": 2.87, "asymmetry": 0.07, "isotope": "2H", "quadrupole_coupling_size_MHz": 0.198, "highest_NQR_line_MHz": 0.152}, "O": {"Vzz_1e21_V_per_m2": -17.1, "asymmetry": 0.2, "isotope": "17O", "quadrupole_coupling_size_MHz": 10.6, "highest_NQR_line_MHz": 3.15}, "N": {"Vzz_1e21_V_per_m2": -10.4, "asymmetry": 0.21, "isotope": "14N", "quadrupole_coupling_size_MHz": 5.12, "highest_NQR_line_MHz": 4.11}, "Cl1": {"Vzz_1e21_V_per_m2": 34.7, "asymmetry": 0.15, "Vzz_axis": "towards a neighbouring C", "isotope": "35Cl", "quadrupole_coupling_size_MHz": 68.5, "highest_NQR_line_MHz": 34.3}, "Cl2": {"Vzz_1e21_V_per_m2": 34.8, "asymmetry": 0.08, "Vzz_axis": "towards a neighbouring C", "isotope": "35Cl", "quadrupole_coupling_size_MHz": 68.7, "highest_NQR_line_MHz": 34.4}}}, "structure": {"cell": {"a": 5.582, "b": 7.078, "c": 15.355, "alpha": 85.01, "beta": 90.15, "gamma": 83.67}, "sites": [["C", "2i", 0.0084, 0.2569, 0.4288], ["C", "2i", -0.001, 0.7731, 0.2239], ["C", "2i", 0.0412, 0.2129, 0.8655], ["C", "2i", 0.0612, 0.2518, 0.2719], ["C", "2i", 0.0636, 0.7326, 0.414], ["C", "2i", 0.0808, 0.7046, 0.6576], ["C", "2i", 0.142, 0.7177, 0.0807], ["C", "2i", 0.2212, 0.692, 0.2597], ["C", "2i", 0.2478, 0.1732, 0.4414], ["C", "2i", 0.2692, 0.6736, 0.3548], ["C", "2i", 0.2968, 0.1679, 0.2858], ["C", "2i", 0.364, 0.635, 0.1145], ["C", "2i", 0.3892, 0.1279, 0.3702], ["C", "2i", 0.4022, 0.6239, 0.204], ["H", "2i", -0.0099, 0.2848, 0.206], ["H", "2i", 0.0061, 0.8853, 0.3963], ["H", "2i", 0.0908, 0.344, 0.6005], ["H", "2i", 0.1453, 0.1723, 0.735], ["H", "2i", 0.2121, 0.1486, 0.8936], ["H", "2i", 0.2638, 0.6375, 0.6678], ["H", "2i", 0.3058, 0.6309, 0.5157], ["H", "2i", 0.3258, 0.1457, 0.5065], ["H", "2i", 0.4258, 0.4389, 0.7683], ["H", "2i", 0.4263, 0.9358, 0.6196], ["H", "2i", 0.504, 0.5807, 0.0716], ["O", "2i", 0.4679, 0.6123, 0.3858], ["N", "2i", 0.1386, 0.6991, 0.5033], ["Cl", "2i", 0.0909, 0.737, 0.9688], ["Cl", "2i", 0.4765, 0.1196, 0.1962]], "relaxed_in": "r²SCAN+rVV10", "starting_structure": "a measured one from the Crystallography Open Database"}, "ground_state": {"method": "r²SCAN+rVV10", "program": "dft", "energy_above_hull_meV_per_atom": 253, "magnetic_order": "none"}, "notes_on_the_results": {"notes": ["By Löwdin's projections, Cl1's p orbital along the axis of Vzz holds 1.28 electrons, and the two across it 1.93 each on average; Cl2's p orbital along the axis of Vzz holds 1.28 electrons, and the two across it 1.94 each on average. These counts move charge from anions to cations, so they compare only between sites with like neighbours, and to about 0.03 electron. In our tests such counts followed large changes of a gradient, but not always those of about 10%.", "The remaining notes are on the crystal's structure and ground state.", "Its volume ends 7% smaller than in the measured structure from which it began. The calculation leaves out thermal and zero-point expansion.", "In our tests on crystals of molecules, so narrow a gap in r²SCAN+rVV10 was typically 25 to 40% narrower than HSE06's, which may itself be too narrow."]}, "run_times": {"this_property": ["r²SCAN+rVV10 single point with electric field gradients (58 atoms, 72 k-points): 41 s on 16 vCPUs (Intel Xeon).", "r²SCAN+rVV10 single point (58 atoms, 72 k-points): 41 s on 16 vCPUs (Intel Xeon).", "Together these used 22 vCPU-minutes."]}}